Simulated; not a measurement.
{"formula": "NdPt2", "space_group": "Fd-3m", "property": "relaxed structure and ground state", "method": {"name": "PBEsol", "program": "VASP 6.6.1", "in_general": "The crystal is relaxed with density functional theory in VASP, a plane-wave PAW code, using PBEsol, a GGA functional, with spin. DFT starts from a learned potential's guess (PET-MAD or PET-OMat) where that lies near the starting structure, and from the starting structure too where the guess goes far. A few collinear magnetic orders are tried wherever a moment survives, and the relaxation keeps the starting symmetry unless such an order lowers it. All this is at 0 K, for perfectly ordered crystals, without zero-point energy, spin–orbit coupling, a Hubbard U or long-range dispersion forces. VASP gives the energies, forces and stresses, and our own optimiser moves the atoms and the cell, with the stress corrected for the finite cutoff.", "caveats": ["Holding 4f in the core can leave false steps in formation energy against La and Lu, which keep it in the valence. We haven't measured them in PBEsol. A frozen 4f shell overstates the lanthanides' contraction. In our r²SCAN tests against measured cells, insulators' volumes were typically 2% too large with Pr or Nd and 1 to 2% too small with Dy to Tm, against 0.5% too large with Y, La or Lu.", "Our PAW files hold the 4f electrons of Nd in the core, as those of a trivalent ion, so its 4f moments and levels are left out unless a method treats that shell by name."]}, "notes": ["Nd is calculated as trivalent, with its 4f electrons held in the core, so their moment and levels are left out.", "Holding 4f in the core can leave false steps in formation energy against La and Lu, which keep it in the valence. We haven't measured them in PBEsol. A frozen 4f shell overstates the lanthanides' contraction. In our r²SCAN tests against measured cells, insulators' volumes were typically 2% too large with Pr or Nd and 1 to 2% too small with Dy to Tm, against 0.5% too large with Y, La or Lu."], "values": {"volume_Å3_per_atom": 18.96, "density_g_per_cm3": 15.6, "formation_energy_eV_per_atom": -1.051, "band_gap_eV": 0.0, "magnetic_order_without_4f_moments": "none"}, "structure": {"origin_choice": 2, "cell": {"a": 7.692}, "sites": [["Nd", "8a", 0.125, 0.125, 0.125], ["Pt", "16d", 0.5, 0.5, 0.5]], "relaxed_in": "PBEsol", "starting_structure": "a measured one from the Crystallography Open Database", "before_relaxation": {"space_group": "Fd-3m", "origin_choice": 2, "cell": {"a": 7.694}, "sites": [["Nd", "8a", 0.125, 0.125, 0.125], ["Pt", "16d", 0.5, 0.5, 0.5]]}}, "measured": ["Measured at an unlisted temperature: a = 7.694 Å (Compton and Matthias, Acta Crystallographica 12, 651, 1959; COD 2310887). The relaxed volume is 0.1% smaller."], "notes_on_the_results": {"notes": ["Relaxed NdPt₂: space group Fd-3m, 6 atoms in the primitive cell, 18.96 Å³ per atom, 15.60 g/cm³", "Neighbours: Nd has 12 Pt at 3.19 Å and 4 Nd at 3.33 Å. Pt has 6 Pt at 2.72 Å and 6 Nd at 3.19 Å [icosahedron].", "Formation energy: −1.051 eV per atom, from double hcp Nd (space group P6_3/mmc) and fcc Pt (space group Fm-3m).", "Magnetism: no moments. No lower state came from starting with parallel spins. Nd's 4f moment is left out, since its 4f electrons are held in the core.", "Band gap (PBEsol): none, so it is a metal. The density of states at the Fermi level, averaged over about 0.1 eV, is 0.30 per eV per atom."]}, "run_times": {"this_calculation": ["The learned potential PET-OMat, first guess at the structure, which DFT may not use (6 atoms): 8 s on 4 vCPUs (Intel Xeon).", "VASP, PBEsol single point, 4 runs (6 atoms): from 13 s (6×6×6 k-mesh, light settings) to 24 s (6×6×6 k-mesh, spin-polarised, light settings) on 16 vCPUs (AMD EPYC), summing to 71 s.", "The learned potential PET-OMat, finite-difference Hessian to precondition DFT's relaxation (6 atoms): 12 s on 4 vCPUs (AMD EPYC).", "VASP, PBEsol relaxation (6 atoms, 6×6×6 k-mesh, 3 steps): 32 s on 16 vCPUs (AMD EPYC).", "VASP, PBEsol single point with band energies (6 atoms, 7×7×7 k-mesh, bands at 45 k-points): 30 s on 16 vCPUs (AMD EPYC).", "Together these used 37 vCPU-minutes."]}}